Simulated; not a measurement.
{"formula": "KSbCl4", "space_group": "C2/c", "property": "band gap", "method": {"name": "HSE06, without phonons or spin–orbit coupling, but for the values that name the coupling", "program": "dft", "known_error": "In our tests on 31 oxides and halides of Zn, Cd, Ga, In, Ge, Sn or Sb, HSE06's gap was nearly always narrower than the measured one, by 0.55 eV on average."}, "notes": ["HSE06's band edges were sought on its k-mesh, at points where the ground state's bands lie at or near their edges, and where its own levels pointed to a narrower gap. So a place that symmetry doesn't fix is usually taken from those bands, and is only rough.", "The change that spin–orbit coupling makes to the gap is from HSE06 made self-consistent with it.", "Coordinates of k are in the reciprocal axes of the conventional cell."], "caution": "The crystal's structure or ground state is in some doubt; see the notes after the results.", "values": {"band_gap_eV": 3.53, "gap_type": "direct", "valence_top_at": "near k = (0.51, 0, 0.1)", "conduction_bottom_at": "near k = (0.51, 0, 0.1)", "least_direct_gap_eV": 3.53, "band_gap_with_spin_orbit_eV": 3.49, "least_direct_gap_with_spin_orbit_eV": 3.49}, "structure": {"cell": {"a": 8.919, "b": 13.855, "c": 6.447, "beta": 117.79}, "sites": [["K", "4e", 0, 0.1193, 0.25], ["Sb", "4e", 0, 0.4387, 0.25], ["Cl", "8f", 0.2794, 0.4292, 0.2103], ["Cl", "8f", 0.1087, 0.3208, 0.5586]], "relaxed_in": "r²SCAN+rVV10", "starting_structure": "a calculated one from the Alexandria database"}, "ground_state": {"method": "r²SCAN+rVV10", "program": "dft", "energy_above_hull_meV_per_atom": 25, "band_gap_eV": 2.97, "band_gap_with_spin_orbit_eV": 2.93, "magnetic_order": "none"}, "notes_on_the_results": {"notes": ["The remaining notes are on the crystal's structure and ground state.", "The crystal's relaxation moved far from the starting structure."]}, "run_times": {"this_property": ["HSE06 single point with band energies, 2 runs (12 atoms): 7 s (12 k-points, bands at 3 k-points) and 16 s (36 k-points, bands at 6 k-points) on 16 vCPUs (AMD EPYC).", "HSE06+SOC single point with band energies (12 atoms, 12 k-points, bands at 3 k-points): 42 s on 16 vCPUs (AMD EPYC).", "Together these used 17 vCPU-minutes."]}}